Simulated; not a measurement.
{"material": "amorphous SiO₂/largely crystalline HfO₂ with an oxide layer of 75% Ti and 25% Pm", "family": "dipole layers between amorphous silica and largely crystalline hafnia", "design": {"dopant": "Ti", "codopant": "Pm", "share": 25}, "added_cations_1e14_per_cm2": {"Pm": 1.81, "Ti": 5.44}, "method": "Learned potentials made this structure. NEP89 quenched the two films, and PET-MAD relaxed them, and then, with every mass set to 25 u, melted the middle of the stack at 5000 K, held it at 3200 K for 4.5 ps, cooled it to 1400 K in 9 ps and then to 100 K, and relaxed it. r²SCAN in our DFT code at 500 eV (PAW, Γ point, dipole correction) then relaxed it for up to 12 steps, towards 0.12 eV/Å. Atoms tagged 0 stayed where the potentials put them, and those tagged 2 moved as one body. The undoped stacks' and crystalline oxides' values were calculated beforehand in our DFT code, with the same PAW files. A threshold shift is the vacuum step of a blank, which is the same stack with a layer of HfO₂, less this stack's. The learned potential is poor for open 4f shells, so it melted La in place of Pm, and only the DFT relaxation tells the two apart. There Pm is trivalent, with its 4f electrons held in the core, so their levels are left out of the gap.", "check_against_measurements": "This method missed its check: for six elements, differences between mean shifts were 0.32 V off, where 0.25 was allowed and predicting no change gives 0.44. That supports a large change's direction, and not its size. The other quantities are unchecked. No measured shift was compared for Pm. Measured with Ti alone, in other stacks: about +0.25 V for 1 nm of its oxide (Maeng et al., Applied Physics Letters 96, 082905, 2010).", "limits": "There is no silicon channel, gate metal or fixed charge, and the layer was put at the interface by hand. The potentials have no explicit long-range electrostatics. PET-MAD's energies favour large dipoles more than r²SCAN's do, so it probably exaggerates differences between layers. The slab's free faces can set its gap. The melt's height is fixed by an assumed volume for each oxide, which the added thickness mostly repeats.", "note": "This is one small glass. Its step scatters from glass to glass by 0.6 to 1.2 V, depending on the layer, so only the mean of many is a prediction. A state's shares are as our DFT code divides it among the atoms, and another division would give other shares.", "caution": "Some of these results are doubtful; see the notes after them.", "zero_of_the_shifts": "The blank only adds HfO₂ to HfO₂, which should shift nothing, yet its vacuum step lies 0.26 ± 0.05 V from that of the stack with no layer, for an unknown cause. So the zero of these shifts is unsure by about that much, and those from the blank were mostly more negative than the measured ones. This layer's mean shift is negative from the blank and positive from the stack with no layer, so the calculation doesn't show which way it moves a threshold.", "threshold_shift_of_all_cells_V": {"mean": -0.133, "standard_error": 0.073, "cells": 127, "mean_from_the_stack_with_no_layer": 0.135}, "r2SCAN": {"vacuum_step_hafnia_less_silica_eV": -1.602, "slab_gap_eV": 3.692, "highest_filled_state_shares": {"Si": 0.02, "O": 0.95, "Hf": 0.01, "Ti": 0.02, "Pm": 0.01}, "lowest_empty_state_shares": {"Si": 0.0, "O": 0.22, "Hf": 0.01, "Ti": 0.75, "Pm": 0.01}, "threshold_shift_V": 0.122, "largest_force_left_eV_per_angstrom": 0.081, "dopants": {"Pm": {"effective_coordination_number": 4.32, "oxygen_bond_angstrom": 2.344, "share_of_its_oxygens_on_Si": 0.25, "share_of_its_oxygens_on_Hf": 0.38}, "Ti": {"effective_coordination_number": 4.19, "oxygen_bond_angstrom": 1.862, "share_of_its_oxygens_on_Si": 0.21, "share_of_its_oxygens_on_Hf": 0.47}}, "Si_O_Si_bridges": 45, "oxygens_on_one_Si": 6, "O_O_bonds": 0}, "structure_from_the_learned_potentials": {"cell_angstrom": [10.5, 10.5, 29.0], "elements": "Si O Si O O O O O O Si O O Si O O O Si O O O Si O O O Si O O O O O Si O Si Si Si Si Si Si O O O O O Si Si O O O Si O O Si O Si Si O O Si O Si O O O O Si O O O O O Si O O Hf O O O O O O O O Hf Hf O Hf O O Hf O O O O O O O O O Hf Hf Hf Hf Hf Hf Hf O Hf O O O O O Hf Hf Hf Hf O O O Hf O O O Hf O O O Hf O O O O O Hf Hf O O O O Hf O Hf O O Ti O O Ti Ti O O O Ti O O O O O Ti Pm O O Ti O Pm O O", "tags": "00101001100001000111111100000101000011100011011011010110011001000110111021122122111211212121211222121211122111121121221122221122221212211212122111111111111111111111111", "positions_angstrom": [[4.132, 8.754, 5.931], [2.688, 8.373, 5.229], [9.672, 8.68, 12.71], [7.721, 10.191, 6.292], [8.043, 8.503, 12.36], [3.812, 10.216, 6.539], [1.936, 1.716, 6.05], [4.004, 2.589, 10.297], [4.415, 9.358, 11.944], [5.612, 3.394, 6.643], [0.353, 2.418, 8.139], [10.269, 0.332, 6.645], [8.254, 7.881, 8.466], [9.48, 2.977, 10.289], [8.756, 3.938, 7.902], [3.432, 5.638, 8.349], [9.342, 2.672, 8.733], [2.257, 0.557, 10.84], [2.104, 8.13, 11.99], [6.591, 2.725, 10.676], [3.609, 8.053, 11.438], [5.16, 4.849, 10.559], [8.431, 1.91, 12.398], [1.476, 6.366, 10.14], [0.407, 1.832, 6.601], [3.043, 1.366, 8.319], [9.001, 9.326, 8.449], [4.945, 4.82, 6.22], [0.233, 7.231, 5.551], [10.23, 7.237, 12.15], [9.237, 6.753, 5.989], [3.511, 7.893, 9.81], [8.638, 3.799, 6.275], [2.546, 6.866, 8.974], [3.883, 5.871, 6.794], [1.753, 7.31, 6.076], [1.248, 6.745, 11.737], [6.897, 1.759, 11.945], [4.697, 0.133, 9.737], [9.83, 2.774, 5.774], [2.514, 5.866, 5.899], [5.71, 3.415, 8.247], [0.548, 1.932, 12.186], [1.204, 0.462, 12.123], [7.04, 8.724, 6.073], [5.42, 4.791, 13.382], [9.536, 8.641, 14.318], [8.46, 1.379, 8.255], [5.355, 3.397, 9.867], [10.437, 9.898, 11.974], [4.424, 7.41, 6.819], [7.36, 7.62, 11.157], [5.634, 8.903, 5.269], [5.378, 5.587, 11.986], [9.703, 2.801, 11.901], [9.16, 6.843, 7.612], [8.917, 5.226, 5.561], [3.418, 1.142, 9.854], [8.323, 7.247, 9.936], [3.354, 1.25, 6.75], [6.888, 8.104, 7.595], [1.654, 5.714, 12.88], [7.098, 3.296, 5.978], [4.581, 2.198, 6.239], [8.854, 0.055, 7.405], [0.118, 5.043, 19.749], [6.71, 0.244, 11.429], [1.863, 7.658, 7.696], [6.839, 6.306, 11.892], [4.255, 6.738, 12.104], [5.523, 9.86, 10.869], [8.114, 7.74, 5.326], [9.196, 1.606, 23.716], [7.082, 1.483, 18.147], [8.195, 6.807, 18.178], [6.387, 1.604, 23.767], [9.197, 5.109, 23.714], [8.137, 8.62, 20.087], [1.457, 3.355, 21.955], [3.952, 8.605, 23.718], [3.028, 6.907, 18.033], [8.099, 5.128, 20.117], [1.62, 8.577, 18.385], [10.491, 10.353, 23.343], [8.391, 10.262, 18.066], [4.085, 3.391, 19.69], [3.947, 1.611, 23.712], [5.465, 8.637, 19.94], [7.824, 1.606, 22.244], [8.178, 1.518, 16.387], [3.988, 6.854, 21.758], [5.347, 1.806, 19.346], [9.203, 8.607, 23.717], [0.648, 10.392, 18.2], [2.92, 3.393, 18.104], [3.944, 5.109, 23.718], [6.386, 5.104, 23.768], [3.982, 3.362, 21.758], [6.865, 5.283, 18.233], [5.241, 6.855, 23.343], [6.99, 8.553, 18.396], [2.576, 5.106, 22.242], [9.416, 3.408, 19.581], [9.578, 6.816, 19.666], [4.272, 6.899, 19.627], [6.707, 3.356, 21.954], [10.494, 6.855, 23.339], [0.11, 1.704, 19.844], [0.465, 6.898, 18.117], [8.07, 1.509, 20.001], [3.258, 10.164, 18.164], [9.233, 3.354, 21.76], [1.574, 5.11, 18.119], [1.578, 1.736, 18.332], [7.824, 5.106, 22.243], [4.434, 10.358, 19.716], [9.236, 10.354, 21.759], [1.137, 5.106, 23.765], [0.35, 3.337, 17.926], [9.647, 10.372, 19.688], [1.137, 1.604, 23.771], [6.393, 8.607, 23.769], [6.71, 10.354, 21.951], [5.236, 3.356, 23.341], [5.894, 7.256, 14.668], [5.357, 4.982, 19.528], [6.712, 6.857, 21.957], [5.244, 10.354, 23.342], [1.46, 10.356, 21.955], [3.987, 10.352, 21.76], [0.169, 8.602, 19.91], [9.237, 6.857, 21.757], [1.797, 5.432, 16.129], [2.579, 8.607, 22.244], [2.573, 1.606, 22.244], [2.837, 1.597, 20.06], [2.851, 5.176, 20.05], [1.463, 6.857, 21.949], [8.223, 6.247, 14.734], [10.487, 3.354, 23.344], [5.788, 10.246, 17.971], [7.828, 8.606, 22.245], [1.144, 8.604, 23.766], [2.89, 8.556, 20.09], [4.284, 0.325, 16.626], [9.775, 4.15, 12.725], [4.15, 9.569, 15.498], [6.859, 1.81, 14.896], [7.519, 7.967, 14.64], [7.539, 3.536, 14.782], [1.931, 0.064, 13.521], [7.691, 8.635, 16.326], [8.746, 10.313, 15.922], [10.468, 0.314, 15.542], [2.512, 1.14, 16.35], [5.643, 7.053, 18.033], [7.552, 0.016, 14.563], [7.802, 3.433, 18.21], [1.657, 10.3, 15.324], [0.012, 5.383, 14.378], [6.218, 8.478, 10.395], [5.983, 1.919, 13.266], [6.669, 5.115, 14.755], [5.606, 1.692, 16.276], [3.608, 7.035, 15.746], [1.787, 8.654, 16.202], [5.977, 5.01, 16.413]]}, "structure_after_r2SCAN": {"cell_angstrom": [10.5, 10.5, 29.0], "elements": "Si O Si O O O O O O Si O O Si O O O Si O O O Si O O O Si O O O O O Si O Si Si Si Si Si Si O O O O O Si Si O O O Si O O Si O Si Si O O Si O Si O O O O Si O O O O O Si O O Hf O O O O O O O O Hf Hf O Hf O O Hf O O O O O O O O O Hf Hf Hf Hf Hf Hf Hf O Hf O O O O O Hf Hf Hf Hf O O O Hf O O O Hf O O O Hf O O O O O Hf Hf O O O O Hf O Hf O O Ti O O Ti Ti O O O Ti O O O O O Ti Pm O O Ti O Pm O O", "tags": "00101001100001000111111100000101000011100011011011010110011001000110111021122122111211212121211222121211122111121121221122221122221212211212122111111111111111111111111", "positions_angstrom": [[4.132, 8.754, 5.931], [2.688, 8.373, 5.229], [9.766, 8.679, 12.613], [7.721, 10.191, 6.292], [8.128, 8.42, 12.3], [3.812, 10.216, 6.539], [1.936, 1.716, 6.05], [4.155, 2.431, 10.327], [4.548, 9.404, 11.837], [5.612, 3.394, 6.643], [0.353, 2.418, 8.139], [10.269, 0.332, 6.645], [8.254, 7.881, 8.466], [9.509, 3.051, 10.262], [8.756, 3.938, 7.902], [3.432, 5.638, 8.349], [9.342, 2.672, 8.733], [2.363, 0.374, 10.671], [2.214, 8.183, 11.962], [6.752, 2.754, 10.537], [3.701, 8.112, 11.353], [5.123, 4.783, 10.56], [8.547, 1.898, 12.312], [1.538, 6.362, 10.181], [0.407, 1.832, 6.601], [3.043, 1.366, 8.319], [9.001, 9.326, 8.449], [4.945, 4.82, 6.22], [0.233, 7.231, 5.551], [10.344, 7.208, 12.182], [9.237, 6.753, 5.989], [3.545, 7.913, 9.747], [8.638, 3.799, 6.275], [2.546, 6.866, 8.974], [3.883, 5.871, 6.794], [1.753, 7.31, 6.076], [1.376, 6.778, 11.766], [7.039, 1.728, 11.754], [4.816, 0.035, 9.564], [9.83, 2.774, 5.774], [2.514, 5.866, 5.899], [5.71, 3.415, 8.247], [0.663, 1.846, 11.932], [1.302, 0.381, 11.918], [7.04, 8.724, 6.073], [5.351, 4.811, 13.364], [9.654, 8.787, 14.206], [8.46, 1.379, 8.255], [5.412, 3.353, 9.853], [10.518, 9.836, 11.786], [4.424, 7.41, 6.819], [7.416, 7.52, 11.119], [5.634, 8.903, 5.269], [5.37, 5.558, 11.951], [9.843, 2.772, 11.827], [9.16, 6.843, 7.612], [8.917, 5.226, 5.561], [3.541, 1.037, 9.782], [8.403, 7.195, 9.916], [3.354, 1.25, 6.75], [6.888, 8.104, 7.595], [1.84, 5.843, 12.969], [7.098, 3.296, 5.978], [4.581, 2.198, 6.239], [8.854, 0.055, 7.405], [0.496, 5.179, 19.374], [6.893, 0.221, 11.182], [1.863, 7.658, 7.696], [6.881, 6.204, 11.844], [4.344, 6.803, 12.044], [5.661, 9.83, 10.729], [8.114, 7.74, 5.326], [9.588, 1.757, 23.329], [7.441, 1.637, 17.772], [8.602, 6.96, 17.808], [6.778, 1.754, 23.379], [9.588, 5.259, 23.326], [8.529, 8.777, 19.726], [1.848, 3.505, 21.567], [4.344, 8.755, 23.33], [3.429, 7.057, 17.554], [8.491, 5.272, 19.749], [1.991, 8.723, 18.017], [10.883, 10.504, 22.956], [8.74, 10.405, 17.678], [4.468, 3.54, 19.306], [4.339, 1.762, 23.325], [5.809, 8.802, 19.586], [8.216, 1.756, 21.856], [8.428, 1.638, 15.972], [4.38, 7.004, 21.37], [5.732, 1.977, 18.987], [9.594, 8.757, 23.329], [1.014, 10.538, 17.787], [3.285, 3.536, 17.725], [4.336, 5.259, 23.33], [6.778, 5.255, 23.38], [4.373, 3.512, 21.37], [7.272, 5.422, 17.97], [5.633, 7.006, 22.956], [7.321, 8.699, 18.088], [2.967, 5.257, 21.854], [9.808, 3.531, 19.202], [9.964, 6.978, 19.289], [4.626, 7.035, 19.223], [7.099, 3.506, 21.566], [10.885, 7.006, 22.951], [0.503, 1.838, 19.468], [0.865, 7.042, 17.788], [8.459, 1.652, 19.617], [3.592, 10.318, 17.794], [9.625, 3.504, 21.372], [1.933, 5.239, 17.786], [1.96, 1.879, 17.955], [8.215, 5.256, 21.855], [4.8, 10.53, 19.328], [9.628, 10.504, 21.372], [1.529, 5.256, 23.377], [0.711, 3.466, 17.548], [10.016, 10.521, 19.287], [1.528, 1.755, 23.383], [6.785, 8.757, 23.381], [7.102, 10.505, 21.564], [5.628, 3.506, 22.954], [5.986, 7.246, 14.495], [5.74, 5.106, 19.233], [7.104, 7.007, 21.569], [5.636, 10.504, 22.954], [1.852, 10.506, 21.567], [4.378, 10.502, 21.373], [0.551, 8.772, 19.53], [9.628, 7.007, 21.369], [1.957, 5.551, 15.795], [2.971, 8.757, 21.856], [2.964, 1.756, 21.856], [3.224, 1.74, 19.677], [3.221, 5.342, 19.649], [1.854, 7.008, 21.562], [8.378, 6.33, 14.554], [10.879, 3.504, 22.956], [6.133, 10.407, 17.627], [8.22, 8.756, 21.857], [1.535, 8.754, 23.379], [3.258, 8.68, 19.694], [4.59, 0.422, 16.243], [10.051, 4.067, 12.702], [4.473, 9.618, 15.182], [7.071, 1.92, 14.573], [7.592, 8.001, 14.429], [7.701, 3.65, 14.39], [2.096, 0.063, 13.287], [7.824, 8.762, 16.042], [8.94, 10.377, 15.532], [10.649, 0.516, 15.198], [2.817, 1.278, 15.98], [6.077, 7.141, 17.785], [7.679, 0.067, 14.246], [8.225, 3.566, 17.836], [1.819, 10.465, 15.078], [0.114, 5.386, 14.308], [6.289, 8.385, 10.352], [6.056, 1.895, 13.01], [6.778, 5.186, 14.57], [5.862, 1.852, 15.964], [3.585, 7.153, 15.2], [2.02, 8.773, 15.831], [6.278, 4.977, 16.246]]}, "notes_on_the_results": {"known_limit": "Where our DFT code holds a lanthanide's 4f shell in the core, it uses pslibrary's PAW files with an added f projector. That projector was set by agreement with VASP, so a repeat in VASP isn't wholly independent. "}, "run_times": ["melt and quench of 2 cells with the learned potential PET-MAD, 64 runs (167 atoms): 2,032 to 8,424 s each on 4 vCPUs (AMD EPYC, Intel Xeon).", "r²SCAN relaxation in our DFT code, 128 runs (167 atoms): 123 to 1,285 s each on 16 vCPUs (AMD EPYC, Intel Xeon).", "HSE06 single point in our DFT code, 4 runs (167 atoms): 502 to 1,219 s each on 16 vCPUs (AMD EPYC, Intel Xeon)."]}